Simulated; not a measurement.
{"formula": "SrYSn6", "space_group": "P4/mmm", "property": "electron–phonon coupling and superconductivity", "method": {"name": "Harmonic phonons and their coupling to the electrons by linear response in PBEsol, with spin–orbit coupling, and then the isotropic Eliashberg equations, with an assumed μ* of 0.13, the conventional value (arXiv:cond-mat/9604124), which we take at the phonons' root mean square energy", "program": "dft", "known_error": "In our tests on 11 heavy superconductors it gave 0.4 to 3.4 times the measured transition temperatures, and typically 0.8 times."}, "notes": ["The mesh of phonons stands for a supercell 13 Å wide. The electrons' smearing of 0.4 eV, with which the phonons were calculated, can hide a weak charge-density wave. For the sums over the Fermi surface, the phonons and their coupling were interpolated onto a much denser mesh.", "Our own script gets the gap at 0 K, which is Δ and not 2Δ, from the isotropic transition by Mitrović's fit, the coherence length from that gap, and the penetration depth from λ and the plasma energy, as means over directions for a crystal without defects.", "It's in PBEsol since we don't run r²SCAN's linear response with spin–orbit coupling.", "The remaining notes are on the crystal's structure and ground state.", "r²SCAN puts grey tin, the reference for Sn, about 0.1 eV per atom too far below white tin, the metal (against the real difference in Mehl et al., arXiv:2010.07168). So a metal's formation energy can be about 0.1 eV too high for each Sn atom, as our fit to measured intermetallics also finds, with a wide scatter. That changes its energy above the hull only where elemental Sn is a competing phase."], "caution": "Some of these results are doubtful; see the notes after them.", "values": {"electron_phonon_coupling_lambda": 0.71, "lambda_by_the_element_that_moves": {"Sr": 0.06, "Y": 0.09, "Sn": 0.56}, "three_lowest_branches_share_of_lambda_percent": 22, "most_strongly_coupled_share_of_the_zone_that_gives_half_of_lambda_percent": 47, "superconducting_temperature_K": 2.6, "superconducting_temperature_at_other_mu_star_K": {"0.10": 3.5, "0.16": 1.9}, "superconducting_temperature_anisotropic_K": 2.6, "superconducting_temperature_by_mcmillans_formula_K": 2.8, "superconducting_temperature_by_allen_and_dynes_formula_K": 2.9, "superconducting_gap_meV": 0.41, "gap_spread_percent": 23, "london_penetration_depth_nm": 44, "coherence_length_nm": 260, "sommerfeld_coefficient_with_phonon_enhancement_mJ_per_K2_per_mol_of_formula_units": 15, "states_of_both_spins_at_fermi_level_per_eV_per_atom": 0.46, "plasma_energy_eV": 5.9, "root_mean_square_fermi_speed_1e6_m_per_s": 0.86, "coupling_weighted_logarithmic_mean_phonon_energy_meV": 8.6, "coupling_weighted_root_mean_square_phonon_energy_meV": 10, "lambda_times_mean_square_phonon_energy_meV2": 74, "phonon_energy_below_which_half_of_lambda_lies_meV": 8.5, "highest_phonon_energy_meV": 20}, "structure": {"cell": {"a": 4.788, "c": 9.436}, "sites": [["Sr", "1a", 0, 0, 0], ["Y", "1b", 0, 0, 0.5], ["Sn", "1c", 0.5, 0.5, 0], ["Sn", "1d", 0.5, 0.5, 0.5], ["Sn", "4i", 0, 0.5, 0.2574]], "relaxed_in": "r²SCAN", "starting_structure": "a calculated one from the Alexandria database"}, "ground_state": {"method": "r²SCAN", "program": "dft", "energy_above_hull_meV_per_atom": 72, "magnetic_order": "none"}, "notes_on_the_results": {"notes": ["A separate calculation in r²SCAN, without spin–orbit coupling, found an imaginary harmonic phonon, of 3.2i meV. So the crystal may distort, or its softest phonons may depend much on the method or the meshes, and these values may be well off.", "The values aren't for the structure given, but for the one to which it relaxes again in PBEsol without spin–orbit coupling, where its volume is 3.6% smaller.", "The anisotropic transition temperature is from equations that let the gap vary over the Fermi surface, and follow the density of states away from the Fermi level. At a quarter of that temperature, the middle 90% of the states at the Fermi level have gaps of 0.36 to 0.46 meV, a spread of 23% of their mean.", "With an eighth of the points on the mesh for the Fermi surface, λ comes out within 1%, and the transition within 0.1 K. The full mesh's density of states is within 3% of the converged one. The phonons' own mesh wasn't refined. At q = (0, 0, 0.5), q = (0.5, 0, 0.5) and q = (0.5, 0.5, 0.5) in the reciprocal axes of the cell that is given, where a distortion would double the primitive cell, the phonons are merely interpolated, so an instability there could be missed."]}, "run_times": {"this_property": ["PBEsol single point, 2 runs (8 atoms): 5 s (75 k-points) and 17 s (432 k-points) on 4 vCPUs (Intel Xeon).", "PBEsol relaxation (8 atoms, 192 k-points, 5 steps): 16 s on 4 vCPUs (Intel Xeon).", "PBEsol+SOC DFPT electron–phonon coupling with its ground state, Boltzmann resistivity and Eliashberg equations (8 atoms, 216 k-points, 8-point q-mesh, 1,728-point fine k- and q-mesh): 72 min on 60 vCPUs (Intel Xeon).", "Together these used 72 vCPU-hours."]}}